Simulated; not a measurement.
{"formula": "CsCuZrS3", "space_group": "Cmcm", "property": "the gap and the moments in HISS, a hybrid with two range separations", "method": {"name": "a middle-range hybrid, starting from the crystal as relaxed in r²SCAN", "program": "dft", "run_in": "HISS", "in_general": "HISS has exact exchange only at middle range (Lucero et al., 2012). Spin–orbit coupling and zero-point motion are left out. Allowing for those, in our tests it usually beat HSE06 in main-group semiconductors above 1.5 eV (tetrahedral ones mostly within 0.3), copper and silver halides, and wide-gap ionic crystals, though there it stays too narrow. Narrower gaps were too wide, and transition-metal oxides' by up to 3 eV. The DFT code gives the levels and the moments, and our own scripts find the band edges among them.", "caveats": ["The authors of HISS fitted its three parameters partly to the band gaps of a small set of solids, and this crystal may have been among them."]}, "notes": ["The DFT code calculated the crystal as relaxed in r²SCAN, with no atom moved, in HISS, which has exact exchange only at middle range, on PBE: at most 36%, where two electrons are 0.8 Å apart, and none where they meet or are far apart."], "values": {"band_gap_by_HISS_in_eV": 1.89, "excess_of_the_least_direct_gap_over_the_band_gap_by_HISS_in_eV": 0}, "structure": {"cell": {"a": 3.786, "b": 15.514, "c": 9.86}, "sites": [["Cs", "4c", 0, 0.258, 0.25], ["Cu", "4c", 0, 0.5338, 0.25], ["Zr", "4a", 0, 0, 0], ["S", "4c", 0, 0.9459, 0.25], ["S", "8f", 0, 0.3901, 0.5521]], "relaxed_in": "r²SCAN", "starting_structure": "a calculated one from the Alexandria database"}, "notes_on_the_results": {"notes": ["Band gap (HISS): 1.89 eV, direct, at Γ. The conduction bands are as low at the zone-boundary point k = (0, 1, 0), to within 0.01 eV. r²SCAN's own gap is 0.87 eV, and direct. Here k is in the reciprocal axes of the conventional cell."]}, "run_times": {"this_calculation": ["HISS single point with band energies (12 atoms, 81 k-points, bands at 5 k-points): 2.8 min on 16 vCPUs (AMD EPYC)."]}}